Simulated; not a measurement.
{"formula": "NiThF6", "space_group": "Fm-3m", "property": "altermagnetism and spin splitting", "method": {"name": "r²SCAN+U (U = 2.4 eV on Ni)", "program": "dft", "known_error": "Its classing of a given order agreed with a second analysis for all 137 antiferromagnets in our tests, so it is as sure as the calculated order and structure."}, "notes": ["In the calculated order, spins are opposed in half of the Ni–Ni pairs at 5.99 Å and in all at 8.47 Å. The real crystal's pattern can be another.", "The values leave out spin–orbit coupling.", "The remaining notes are on the crystal's structure and ground state.", "In our tests on five chlorides and bromides, the gap in r²SCAN with a U was up to 1.5 eV too narrow. We have tested no fluoride, whose gap may be several eV too narrow.", "r²SCAN+U can choose the wrong magnetic order, or give one to a crystal that really has none."], "values": {"is_altermagnet": false, "largest_spin_moment_within_a_sphere_μB": 1.76}, "structure": {"cell": {"a": 8.466}, "sites": [["Ni", "4a", 0, 0, 0], ["Th", "4b", 0.5, 0.5, 0.5], ["F", "24e", 0.2362, 0, 0]], "relaxed_in": "r²SCAN+U (U = 2.4 eV on Ni)", "starting_structure": "a calculated one from the Alexandria database"}, "ground_state": {"method": "r²SCAN+U", "program": "dft", "energy_above_hull_meV_per_atom": 101, "magnetic_order": "antiferromagnetic"}, "notes_on_the_results": {"notes": ["It isn't an altermagnet, since a translation takes one spin's atoms to the other's, which makes the two spins' bands the same at every k-point. None of the orders that were searched is one."]}}